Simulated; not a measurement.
{"formula": "Ti2TaRh5", "space_group": "Pbam", "property": "optical response and colour of a metal", "method": {"name": "r²SCAN", "program": "dft", "known_error": "In our tests on 21 metals, its reflectance near 633 nm missed the measured one by 4 percentage points in the median, but by 19 to 28 in copper, TiN and AuAl₂, and in an earlier test by 38 in VN."}, "notes": ["The spectrum is that of independent particles, without local fields or spin–orbit coupling. The free electrons' damping isn't calculated, but taken as 0.1 eV. The transitions between bands are smeared by 0.1 eV, and their lifetimes, which would smooth peaks and dips, are left out.", "A reflectance is a flat surface's at normal incidence, and the colour is that of its mirror reflection in daylight. They and ε are means over polarisations. The film is free-standing and has that mean ε, and the sunlight is AM1.5G. The sphere is far smaller than the wavelength, and a value for a range is a mean over photon energy. The dip is the lowest clear local minimum from 390 to 750 nm, and its place is only rough.", "The lowest plasmon is taken as the first energy at which ε₁ rises through zero with an ε₂ under 2, or under 5 if that zero is sharp. The strongest peak of energy loss can lie far higher. Over 8 eV ε₁ often grazes zero, so the plasmon can be many eV wide, and another zero could have counted. Its energy hasn't been tested against measurement."], "values": {"unscreened_plasma_energy_of_free_electrons_eV": 2.68, "least_unscreened_plasma_energy_over_polarisations_eV": 2.3, "polarisation_of_plasmon_and_onset": "along b", "lowest_plasmon_eV": 10.94, "interband_onset_eV": null, "reflectance_percent": {"450 nm": 57, "550 nm": 55, "633 nm": 56, "650 nm": 56}, "permittivity_at_633_nm": {"ε1": 10, "ε2": 29}, "dip_in_reflectance": {"wavelength_nm": 540, "reflectance_percent": 55}, "interband_ε2": {"0.5 eV": 75, "0.75 eV": 54, "1 eV": 39, "1.25 eV": 38, "1.5 eV": 34, "2 eV": 29, "3 eV": 28, "5 eV": 13}, "colour_CIELAB": {"L*": 79, "a*": 1, "b*": -1, "C*": 2}, "sunlight_absorbed_by_an_opaque_piece_percent": 41, "daylight_through_a_10_nm_film_percent": 15, "width_of_hyperbolic_range_eV": 0.0, "absorption_of_a_small_sphere_in_water_um2_per_um3": {"400 to 700 nm": 8.2, "700 to 1350 nm": 3.5}, "mean_interband_ε2_from_800_to_2500_nm": 47}, "structure": {"cell": {"a": 5.408, "b": 10.557, "c": 4.144}, "sites": [["Ti", "4g", 0.1622, 0.3539, 0], ["Ta", "2b", 0, 0, 0.5], ["Rh", "2d", 0, 0.5, 0.5], ["Rh", "4g", 0.1909, 0.1077, 0], ["Rh", "4h", 0.1015, 0.7632, 0.5]], "relaxed_in": "r²SCAN", "starting_structure": "a calculated one from the Alexandria database"}, "ground_state": {"method": "r²SCAN", "program": "dft", "energy_above_hull_meV_per_atom": 17, "magnetic_order": "none"}, "notes_on_the_results": {"notes": ["The free electrons' plasma energy is 2.68 eV (2.3 along a, 3.0 along b and 2.7 along c). The plasmon is given for light polarised along b, where the crystal conducts best. That polarisation's ε₁ first rises through zero at 0.31 eV, but with an ε₂ of 98 that is too damped to count as a plasmon. The lowest zero that is sharp, or has little loss, is the plasmon at 10.94 eV.", "For light polarised along b, the ε₂ of the transitions between bands is already over 1 at 0.3 eV, the lowest energy that is looked at, so no onset is given. A clear window, in which it stays under 1 just above the plasmon, is looked for only where the plasmon lies under 5 eV.", "At 633 nm, depending on the polarisation, it reflects 57% along a, 53% along b and 57% along c, a contrast of 4 points.", "The absorption of a small sphere of it in water has no strong, clear peak between 0.5 and 5 eV, but rises to 37 μm² per μm³ by 5 eV. The sphere's plasmon needs ε₁ near −3.5 and a small ε₂.", "From 0.62 eV to 0.95 eV, ε₁ is negative for one polarisation and positive for another, and that is the widest of several such stretches. But to count as hyperbolic it has to be larger in size than ε₂ in both, and no such range is 0.05 eV wide. Within that stretch it comes nearest at 0.76 eV, where ε is 14 + 45i along a, −15 + 64i along b and 20 + 55i along c."]}, "run_times": {"this_property": ["r²SCAN single point with independent-particle optics (16 atoms, 252 k-points, 126-point k-mesh for the optics, 277 bands, k·p interpolation between the k-points): 2.9 min on 4 vCPUs (AMD EPYC)."]}}